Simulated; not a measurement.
{"formula": "Ba5Yb8Zn4O21", "space_group": "I4/m", "property": "magnetic ordering temperature, exchange couplings and magnons", "method": {"name": "r²SCAN fit to collinear orders' energies, with a classical Monte Carlo", "program": "The DFT code and UppASD 6.0.2", "known_error": "Our tests had too few crystals with such spins to give its error."}, "notes": ["These values belong to the calculated collinear order, which may well not be the real one, and another order would have others.", "The couplings are from the energies of collinear orders, with the relaxed crystal held. 23 runs were made, in cells of up to 76 atoms. The k-meshes have 18 to 45 points.", "The Curie–Weiss temperature is much rougher than an ordering temperature, and can have the wrong sign where couplings compete.", "With the same couplings, quantum spins S would have mean-field and Curie–Weiss temperatures (S + 1)/S times as large as these classical ones.", "An element's sites are numbered as they come in the structure.", "The remaining notes are on the crystal's structure and ground state.", "r²SCAN binds trivalent Yb too weakly, by about 0.6 eV for each Yb atom beyond its usual error, and divalent YbCl₂ by 0.4, in our tests against measurement. It also puts Yb's filled 4f levels too high, which narrows the gap of a compound of divalent Yb or closes it.", "Beside the open 4f shell of trivalent Ce, Eu or Yb, the gap in r²SCAN usually opens at the 4f levels, and was 4 to 8 times too narrow in our tests on five oxides.", "r²SCAN can choose the wrong magnetic order, or give one to a crystal that really has none."], "caution": "The crystal's structure or ground state is in some doubt; see the notes after the results.", "structure": {"cell": {"a": 13.624, "c": 5.646}, "sites": [["Ba", "2a", 0, 0, 0], ["Ba", "8h", 0.1403, 0.4644, 0], ["Yb", "8h", 0.1678, 0.7513, 0], ["Yb", "8h", 0.3584, 0.5883, 0], ["Zn", "8h", 0.0411, 0.2497, 0], ["O", "2b", 0, 0, 0.5], ["O", "8h", 0.0383, 0.6294, 0], ["O", "16i", 0.0481, 0.8223, 0.2502], ["O", "16i", 0.1481, 0.2572, 0.2486]], "relaxed_in": "r²SCAN", "starting_structure": "a measured one from the Crystallography Open Database"}, "values": {"neel_temperature_K": null}, "ground_state": {"method": "r²SCAN", "program": "dft", "energy_above_hull_meV_per_atom": 0, "magnetic_order": "antiferromagnetic", "kind_of_order_is_decided_in_this_method": false}, "notes_on_the_results": {"notes": ["Because of the f moments of Yb, none of the figures below is given as a value.", "They are fitted to E = −Σ J e·e over pairs of unit vectors, so a positive J favours parallel spins. There are 16 couplings, out to 6.6 Å, which take in those of longer bonds. Of the couplings, 5 are too small to tell from none, and taken as none. The fit misses the energies by 0.01 meV per spin, where those energies span 1.6 meV per spin. The spins are Yb1 1.0 and Yb2 1.0 μB, by the orders' net moments. Spin–orbit coupling is left out, and the functional describes the f moments of Yb badly, so what follows may be far from the truth. One of the orders lies 0.07 meV per spin below the calculated order.", "The chief couplings in meV, each with the first atom's number of such neighbours and how their spins lie: Yb2–Yb2 +0.15 (2 at 3.22 Å, opposed), −0.39 (2 at 5.65 Å, parallel); Yb1–Yb2 +0.26 (1 at 3.42 Å, parallel), +0.24 (2 at 3.59 Å, parallel), −0.21 (2 at 4.72 Å, opposed), +0.01 (2 at 6.12 Å, opposed), −0.43 (1 at 6.30 Å, opposed), −0.02 (2 at 6.60 Å, parallel); Yb1–Yb1 +0.35 (2 at 3.60 Å, parallel), −0.29 (2 at 5.65 Å, parallel), −0.05 (2 at 5.78 Å, opposed).", "All of one atom's couplings add up to: Yb1 +1.78, Yb2 +0.45 meV. In such a sum each counts as positive where it favours this order. In the model, parallel spins lie 0.72 meV per spin above this order, with the structure held.", "Cooled in UppASD, the model ends in a spiral or canted state, 0.23 meV per spin below this order. That gain is 28.9% of the cooled state's energy. In that state the Yb2–Yb2 pairs at 5.65 Å that are parallel in this order have a mean cosine of −0.50, and the Yb1–Yb1 pairs at 5.65 Å that are parallel in this order have a mean cosine of −0.50.", "In a classical Monte Carlo (UppASD) the cooled state orders at 3.5 K, against 6.2 K in mean field. That state isn't the collinear order that was calculated. The Curie–Weiss temperature is −1.3 K for these classical spins.", "The remaining notes are on the crystal's structure and ground state.", "The magnetic order is undecided, since the lowest states are too close to rank with confidence."]}, "run_times": {"this_property": ["r²SCAN single point, 23 runs (spin-polarised): from 21 s (38 atoms, 45 k-points) to 1.7 min (76 atoms, 18 k-points) on 16 vCPUs (AMD EPYC), summing to 21 min.", "UppASD, classical Heisenberg Monte Carlo temperature scan with the model's ground state (8 spins and 60 couplings per cell, supercells of some thousands of spins): 37 s on 16 vCPUs (AMD EPYC).", "Together these used 5.7 vCPU-hours."]}}